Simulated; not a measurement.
{"formula": "Mg2ScSe3", "space_group": "C2/m", "property": "orbital make-up of the electronic states", "method": {"name": "r²SCAN, with Löwdin's projections of the states", "program": "our DFT code", "known_error": "In our tests on 61 crystals, our DFT code and VASP agreed within 0.05 eV on a centre and 1 point on a share nine times in ten, but another choice of orbitals often changes a share by 10 to 60% of itself, and typically moves a centre by 0.1 eV, or by 0.3 for an early metal's d and 0.7 for a metal's p."}, "notes": ["Our DFT code projects the states on free atoms' orbitals, made orthogonal by Löwdin's method, and our own script averages over energy, so counts and shares are approximate.", "A shell's centre is the mean energy of the middle 80% of its filled states, over all its element's atoms, and its marks are the means around their 10% and 90% points. Its count includes its share of the bonds, so a formally empty shell has one too.", "Energies are from the Fermi level, and states are counted down to −17 eV. A shell may have gaps between its marks, so its centre is a mean and needn't be a level. Weight in a distant band can pull a mark far out, and the centre too.", "Densities of states are of both spins, and are converged to about 5%, except beside narrow peaks and in dips. Those at the Fermi level are averaged over about 0.1 eV, so beside a steep edge they take in its tail.", "The rest of the states lies in shells that aren't named, such as most elements' outer s, or in no orbital, as between the atoms. Most metals' empty p shells aren't projected on, so their neighbours' counts and shares take in part of that weight.", "The d shell of Sc is wide enough to take in part of the neighbours' states, so its weight in the filled states and at the Fermi level can be too high.", "These states are calculated without spin–orbit coupling, which would split Se 4p.", "The remaining notes are on the crystal's structure and ground state.", "r²SCAN can give a metal moments that are too large, or that the real one lacks, and can choose the wrong order."], "caution": "The crystal's structure or ground state is in some doubt; see the notes after the results.", "structure": {"cell": {"a": 14.495, "b": 3.848, "c": 9.316, "beta": 105.46}, "sites": [["Mg", "4i", 0.1655, 0, 0.8337], ["Mg", "4i", 0.3321, 0, 0.665], ["Sc", "2a", 0, 0, 0], ["Sc", "2d", 0, 0.5, 0.5], ["Se", "4i", 0.1408, 0, 0.5303], ["Se", "4i", 0.1966, 0, 0.1414], ["Se", "4i", 0.4742, 0, 0.198]], "relaxed_in": "r²SCAN", "starting_structure": "a calculated one from the Alexandria database"}, "values": {"filled_shells": {"Sc 3d": {"electrons_per_atom": 1.9, "centre_eV": -3.17, "lower_mark_eV": null, "upper_mark_eV": -0.2}, "Se 4p": {"electrons_per_atom": 5.2, "centre_eV": -4.99, "lower_mark_eV": -6.8, "upper_mark_eV": -3.6}}, "states_at_the_fermi_level_per_eV_per_atom": 0.16, "mean_states_per_eV_per_atom_in_ranges_from_the_fermi_level": {"−1.5 to 0 eV": 0.11, "−0.3 to 0 eV": 0.2, "0 to 0.3 eV": 0.35, "0 to 1.5 eV": 0.59}, "shares_at_the_fermi_level_percent": {"Sc 3d": 77, "Se 4p": 6, "the rest": 16}, "states_at_the_fermi_level_per_eV_per_atom_of_its_element": {"Sc 3d": 0.73, "Se 4p": 0.02}}, "ground_state": {"method": "r²SCAN", "program": "our DFT code", "energy_above_hull_meV_per_atom": 93, "magnetic_order": "antiferromagnetic"}, "notes_on_the_results": {"notes": ["Part of Sc 3d lies far down, among the s bands, which pull its lower mark down to −9.3 eV, so that isn't given as a value.", "Within 1.5 eV of the Fermi level the density of states, per eV and atom and averaged over about 0.1 eV, is highest (0.76) at +0.85 eV. Unaveraged, it is under 0.002, as in a gap or a very light band, from about −2.83 to −0.68 eV.", "The remaining notes are on the crystal's structure and ground state.", "In its magnetic order, a distortion shifts atoms by up to 0.03 Å, which is averaged out in the structure that is given."]}, "run_times": {"this_property": ["Our DFT code, r²SCAN single point with density of states (48 atoms, 48 k-points, 384-point k-mesh for the density of states, spin-polarised): 11 min on 16 vCPUs (AMD EPYC)."]}}